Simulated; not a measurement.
{"formula": "Al2Si2O7", "space_group": "C2/m", "property": "dielectric response", "method": {"name": "r²SCAN perturbation theory, at 0 K", "program": "dft", "known_error": "In our tests against measurements, in r²SCAN, electronic permittivities of main-group and closed-shell compounds were typically 4% too high (65 crystals), and static ones under 20 were 4% off (85, mostly measured at room temperature)."}, "notes": ["The indices and the reflectance, at normal incidence, hold well below the gap and above the vibrations, and the polarisability is by Clausius and Mossotti's relation. A single permittivity is a mean over directions, and the single index and the reflectance follow from the mean electronic permittivity. The principal indices are listed lowest first, and the birefringence is their spread.", "Tensors have x along a and y in the plane of a and b, and a Born tensor is that of the atom at its site's listed position, with a row for each direction of the field. An element's sites are numbered in the structure's order.", "The listed frequencies are harmonic, at Γ and transverse, with each degenerate set given once. Stability away from Γ wasn't calculated.", "The remaining notes are on the crystal's structure and ground state.", "The gap in r²SCAN is typically 20 to 30% too narrow, by our tests."], "values": {"static_permittivity": 12.1, "electronic_permittivity": 2.89, "ionic_permittivity": 9.17, "refractive_index": 1.7, "principal_refractive_indices": [1.684, 1.685, 1.732], "birefringence": 0.049, "reflectance_below_the_gap": 0.067, "electronic_polarisability_Å3_per_formula_unit": 9.93, "static_permittivity_tensor": [[18.6, 0, -0.98], [0, 7.68, 0], [-0.98, 0, 9.89]], "electronic_permittivity_tensor": [[2.99, 0, -0.05], [0, 2.83, 0], [-0.05, 0, 2.85]], "born_charges_e": [{"site": "Al", "mean": 3.1, "tensor": [[3.2, 0, -0.1], [0, 3.11, 0], [-0.02, 0, 3.0]]}, {"site": "Si", "mean": 3.49, "tensor": [[3.91, 0, -0.14], [0, 3.19, 0], [-0.22, 0, 3.36]]}, {"site": "O1", "mean": -1.87, "tensor": [[-3.0, 0, 0.53], [0, -1.21, 0], [0.54, 0, -1.4]]}, {"site": "O2", "mean": -1.96, "tensor": [[-1.87, 0, -0.2], [0, -1.71, 0], [-0.19, 0, -2.3]]}, {"site": "O3", "mean": -1.85, "tensor": [[-1.87, 0.15, 0.09], [0.12, -1.99, 0.5], [0.08, 0.49, -1.68]]}], "infrared_active_frequencies_cm-1": [63, 90, 260, 313, 324, 398, 466, 494, 528, 588, 631, 847, 894, 917, 1275], "permittivity_that_each_adds": [2.05, 0.36, 1.5, 2.45, 0.22, 0.52, 0.6, 0.03, 0.32, 0.27, 0.11, 0.06, 0.28, 0.29, 0.09], "other_optical_frequencies_cm-1": [199, 216, 328, 342, 388, 410, 432, 480, 560, 569, 594, 739, 949, 1002, 1025], "highest_polar_longitudinal_frequency_cm-1": 1354}, "measured": ["Measured on Al2Si2O7 (high-pressure phase): refractive index 1.757 (at 589 nm, mean index, synthesised above about 100 kbar, possible OH content)."], "structure": {"cell": {"a": 6.014, "b": 7.963, "c": 4.63, "beta": 104.07}, "sites": [["Al", "4g", 0, 0.3137, 0], ["Si", "4i", 0.233, 0, 0.4004], ["O", "2c", 0, 0, 0.5], ["O", "4i", 0.413, 0, 0.7333], ["O", "8j", 0.2307, 0.1702, 0.2038]], "relaxed_in": "r²SCAN", "starting_structure": "a calculated one from the Open Quantum Materials Database"}, "ground_state": {"method": "r²SCAN", "program": "dft", "energy_above_hull_meV_per_atom": 81, "magnetic_order": "none"}, "notes_on_the_results": {"notes": ["Of the 9.17 that the ions add to the mean permittivity, 2.45 comes from the vibration at 313 cm⁻¹ (kinetic energy 64% O, 22% Al and 15% Si), 2.05 from that at 63 cm⁻¹ (68% O, 19% Si and 12% Al) and 1.50 from that at 260 cm⁻¹ (51% Al and 41% O). The polar vibrations' mean frequency, weighted by what each adds and taken over inverse squares, is 121 cm⁻¹.", "The lowest optical vibration's kinetic energy is 68% O, 19% Si and 12% Al, and the highest one's 85% O and 15% Si.", "The structure's symmetry forbids piezoelectricity.", "The remaining notes are on the crystal's structure and ground state.", "Another structure of this formula, one from the Materials Project in space group C2/c, lies 73 meV per atom below the crystal."]}, "run_times": {"this_property": ["r²SCAN DFPT Γ-point phonons, permittivity and Born charges with their ground state (11 atoms, 80 k-points, further k-points of its own for the field's response): 12 s on 16 vCPUs (AMD EPYC)."]}}